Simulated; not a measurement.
{"formula": "K2MnF6", "space_group": "Fm-3m", "property": "dielectric response", "method": {"name": "r²SCAN+U (U = 1.7 eV on Mn) finite displacements for the vibrations and the Born charges, by forces and Berry phases, and HSE06 perturbation theory for the electronic permittivity, at 0 K, in its magnetic order and averaged over that order's domains", "program": "dft", "known_error": "In our tests of this method on magnetic insulators in which HSE06 gave a value, most of them with a U, the electronic permittivity was typically 5% from the measured one (12 crystals, whose mean errors reached 10%), and the static one typically 7% (15, many measured at room temperature, whose mean errors reached 21%)."}, "notes": ["Perturbation theory here doesn't take r²SCAN with spin, so the electronic permittivity is HSE06's, on the same structure.", "The indices and the reflectance, at normal incidence, hold well below the gap and above the vibrations, and the polarisability is by Clausius and Mossotti's relation.", "Tensors have x along a and y in the plane of a and b, and a Born tensor is that of the atom at its site's listed position, with a row for each direction of the field.", "The listed frequencies are harmonic, at Γ and transverse, with each degenerate set given once. Stability away from Γ wasn't calculated.", "The remaining notes are on the crystal's structure and ground state.", "In our tests on five chlorides and bromides, the gap in r²SCAN with a U was up to 1.5 eV too narrow. We have tested no fluoride, whose gap may be several eV too narrow.", "r²SCAN+U can choose the wrong magnetic order, or give one to a crystal that really has none."], "caution": "The crystal's structure or ground state is in some doubt; see the notes after the results.", "structure": {"cell": {"a": 8.123}, "sites": [["K", "8c", 0.25, 0.25, 0.25], ["Mn", "4a", 0, 0, 0], ["F", "24e", 0.2228, 0, 0]], "relaxed_in": "r²SCAN+U (U = 1.7 eV on Mn)", "starting_structure": "a calculated one from the Materials Project"}, "values": {"static_permittivity": 5.35, "electronic_permittivity": 2.13, "ionic_permittivity": 3.22, "refractive_index": 1.46, "principal_refractive_indices": [1.459, 1.459, 1.459], "birefringence": 0.0, "reflectance_below_the_gap": 0.035, "electronic_polarisability_Å3_per_formula_unit": 8.75, "static_permittivity_tensor": [[5.35, 0, 0], [0, 5.35, 0], [0, 0, 5.35]], "electronic_permittivity_tensor": [[2.13, 0, 0], [0, 2.13, 0], [0, 0, 2.13]], "born_charges_e": [{"site": "K", "mean": 1.17}, {"site": "Mn", "mean": 3.15}, {"site": "F", "mean": -0.92, "tensor": [[-1.5, 0, 0], [0, -0.63, 0], [0, 0, -0.63]]}], "infrared_active_frequencies_cm-1": [120, 331, 632], "permittivity_that_each_adds": [2.71, 0.11, 0.39], "other_optical_frequencies_cm-1": [57, 120, 221, 301, 511, 599], "highest_polar_longitudinal_frequency_cm-1": 691}, "ground_state": {"method": "r²SCAN+U", "program": "dft", "energy_above_hull_meV_per_atom": 5, "magnetic_order": "antiferromagnetic", "kind_of_order_is_decided_in_this_method": false}, "notes_on_the_results": {"notes": ["Of the 3.22 that the ions add to the mean permittivity, 2.71 comes from the vibration at 120 cm⁻¹ (kinetic energy 68% K and 22% F) and 0.39 from that at 632 cm⁻¹ (55% F and 45% Mn). The polar vibrations' mean frequency, weighted by what each adds and taken over inverse squares, is 130 cm⁻¹.", "The lowest optical vibration's kinetic energy is 100% F, and the highest one's 55% F and 45% Mn.", "The structure's symmetry forbids piezoelectricity.", "For comparison, the crystal was relaxed again and calculated wholly in PBEsol, with a U of 3.9 eV on Mn. Its volume there is 2.0% larger. Its gap on the k-mesh is then 3.62 eV. That gives a mean electronic permittivity of 2.24 and a static one of 6.68, with the lowest vibration at 26 cm⁻¹. That relaxation, and any run in PBEsol with phonons or Berry phases, count in this record's times, but not in its values.", "The remaining notes are on the crystal's structure and ground state.", "The crystal lies 5 meV per atom above another structure of this formula, one built by analogy with a form of K₂TcF₆, in space group P-3m1.", "The magnetic order is undecided, since the lowest states are too close to rank with confidence.", "The gap depends on the order: in r²SCAN+U and on the same k-points, another state, with a net moment of 3.0 μB per formula unit, has a gap that is 0.08 eV narrower."]}, "run_times": {"this_property": ["r²SCAN+U finite-difference Γ-point phonons with their ground state (18 atoms, 36 k-points, spin-polarised): 33 s on 16 vCPUs (AMD EPYC).", "r²SCAN+U single point with Berry-phase polarisation, 9 runs (18 atoms, 48 k-points, spin-polarised): 13 to 33 s each on 4 vCPUs (Intel Xeon), summing to 3.9 min.", "r²SCAN+U single point with Berry-phase polarisation, 2 runs (18 atoms, 48 k-points, spin-polarised): 16 to 17 s each on 16 vCPUs (Intel Xeon).", "HSE06 single point (18 atoms, 8 k-points, spin-polarised): 7 s on 16 vCPUs (AMD EPYC).", "HSE06 DFPT permittivity and Born charges with their ground state (18 atoms, 8 k-points, further k-points of its own for the field's response, spin-polarised): 2.4 min on 16 vCPUs (Intel Xeon).", "PBEsol+U single point, 2 runs (18 atoms, spin-polarised): 8 s (36 k-points) and 19 s (150 k-points) on 4 vCPUs (AMD EPYC).", "PBEsol+U relaxation (18 atoms, 36 k-points, spin-polarised, 5 steps): 17 s on 4 vCPUs (AMD EPYC).", "PBEsol+U single point with band energies, 3 runs (18 atoms, 150 k-points, spin-polarised): from 10 s (bands at 19 k-points) to 14 s (bands at 65 k-points) on 16 vCPUs (AMD EPYC), summing to 34 s.", "PBEsol+U DFPT Γ-point phonons, permittivity and Born charges with their ground state (18 atoms, 36 k-points, further k-points of its own for the field's response, spin-polarised): 44 s on 16 vCPUs (Intel Xeon).", "Together these used 97 vCPU-minutes."]}}